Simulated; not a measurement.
{"formula": "ScZn", "space_group": "Pm-3m", "property": "vacancy", "of": {"defect": "Sc vacancy", "charge": 0}, "method": {"name": "r²SCAN supercell, relaxed in a fixed cell", "program": "dft", "known_error": "In 25 pure metals the vacancy's energy was 0.3 eV from the measured one on average and up to 1.1 eV off; no alloy or metallic compound was checked, and of magnetic compounds only two oxides, whose O vacancies were 0.3 and 0.9 eV too high."}, "notes": ["It is in a supercell of 54 atoms that repeats every 10.0 Å.", "In the compound the chemical potential of Sc is at most its element's, and wherever it is lower, the vacancy costs less by as much."], "values": {"formation_energy_with_its_atom_put_in_its_element_eV": 2.41, "the_same_with_no_atom_moved_eV": 2.46, "element_as": "hcp Sc (space group P6_3/mmc, ferromagnetic in r²SCAN, unlike the real metal; the moments lower that metal by about 40 meV per Sc atom)", "change_of_net_moment_muB": 0.0}, "structure": {"cell": {"a": 3.33}, "sites": [["Sc", "1a", 0, 0, 0], ["Zn", "1b", 0.5, 0.5, 0.5]], "relaxed_in": "r²SCAN", "starting_structure": "a measured one from the Crystallography Open Database"}, "ground_state": {"method": "r²SCAN", "program": "dft", "energy_above_hull_meV_per_atom": 0, "magnetic_order": "none"}, "notes_on_the_results": {"notes": ["Relaxing moves the nearest atoms: 8 Zn by 0.07 Å inwards; 6 Sc by 0.03 Å inwards.", "A learned potential (PET-OMat) gave DFT its first guess, and found no other low minimum by pushing the atoms around this vacancy."]}, "run_times": {"this_property": ["The learned potential PET-OMat, relaxations of a supercell with a vacancy (53 atoms, 1 defect position): 36 s on 16 vCPUs (AMD EPYC).", "r²SCAN relaxation in a fixed cell, 2 runs (3×3×3 k-mesh): 14 s (54 atoms, 3 steps) and 16 s (53 atoms, 5 steps) on 16 vCPUs (AMD EPYC).", "r²SCAN single point, 3 runs (53 atoms): from 21 s (3×3×3 k-mesh, spin-polarised) to 32 s (128 k-points) on 16 vCPUs (AMD EPYC), summing to 77 s.", "r²SCAN single point, 3 runs: from 4 s (2 atoms, 9×9×9 k-mesh) to 20 s (53 atoms, 3×3×3 k-mesh) on 4 vCPUs (AMD EPYC), summing to 30 s.", "Together these used 40 vCPU-minutes.", "Its runs, timed or not, include those on the perfect crystal, but not any shared ones behind its element's energy."]}}